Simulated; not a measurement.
{"series": "The ions of M(CO)(NO), in the gas", "what_changes": "the central atom, M", "about": "These values are gathered from the members' own records, and the series may have further members that aren't given here. A pair of members is compared in the methods that have both. The methods disagree on it if two put it in opposite orders, each by more than any stated margin, and it's otherwise too close to tell if one is within that margin. Signs are counted likewise. A percentage is null where the mean size is within the margin. Agreement between methods doesn't show that they're right.", "quantities": [{"quantity": "the vertical ionisation energy, in eV", "methods_and_checks": ["Single points in PySCF, in a triple-zeta basis with diffuse functions (quadruple zeta for CCSD(T)), on ωB97X-D3(BJ) structures, with a shared spin–orbit shift and, unless the value is vertical, zero-point energy. A member may never have been made. The check that follows covers only the members that are marked as within it. On 24 measured vertical ionisation energies of transition metals' compounds (d⁰ and d¹⁰ halides and oxides, metallocenes and two carbonyls), ωB97M-V is off by a mean of 0.22 eV (2.3%), which passes the limit of 5% that was set beforehand, as do its trends."], "members": [{"member": "Mo(CO)(NO)", "note": "In ωB97M-V, Mo(CO)(NO)⁺ at the neutral's structure is a mixture of spins (⟨S²⟩ is 2.19, against 2.00 for a pure triplet), and no energy is corrected for that. The quartet of Mo(CO)(NO) lies too close to its doublet to be sure of its spin. Its own record has more doubts.", "ωB97M-V": 7.24, "PBE0-D3(BJ)": 7.39, "r²SCAN-D4": 7.46, "B2GP-PLYP-D3(BJ)": 7.4, "CCSD(T)": 7.47}, {"member": "W(CO)(NO)", "note": "In the reference determinant of CCSD(T), W(CO)(NO)⁺ at the neutral's structure is a mixture of spins (⟨S²⟩ is 2.34, against 2.00 for a pure triplet), which makes CCSD(T) and B2GP-PLYP-D3(BJ) less sure. In the reference determinant of CCSD(T), W(CO)(NO) is a mixture of spins (⟨S²⟩ is 0.97, against 0.75 for a pure doublet), which makes CCSD(T) and B2GP-PLYP-D3(BJ) less sure.", "ωB97M-V": 7.38, "PBE0-D3(BJ)": 7.52, "r²SCAN-D4": 7.55, "B2GP-PLYP-D3(BJ)": 7.57, "CCSD(T)": 7.6}, {"member": "Fe(CO)(NO)", "note": "In ωB97M-V, Fe(CO)(NO)⁺ at the neutral's structure is a mixture of spins (⟨S²⟩ is 2.89, against 2.00 for a pure triplet), and no energy is corrected for that. In B2GP-PLYP-D3(BJ), Fe(CO)(NO)⁺ at the neutral's structure slid away from the electronic state that it started in. Its own record has more doubts.", "ωB97M-V": 7.54, "PBE0-D3(BJ)": 7.61, "r²SCAN-D4": 7.75, "B2GP-PLYP-D3(BJ)": 7.47, "CCSD(T)": 7.48}, {"member": "Co(CO)(NO)", "note": "It's within the check. In ωB97M-V, Co(CO)(NO)⁺ at the neutral's structure is a mixture of spins (⟨S²⟩ is 1.51, against 0.75 for a pure doublet), and no energy is corrected for that. In ωB97M-V, Co(CO)(NO) is a mixture of spins (⟨S²⟩ is 1.46, against 0.00 for a pure singlet), and no energy is corrected for that.", "ωB97M-V": 7.53, "PBE0-D3(BJ)": 7.66, "r²SCAN-D4": 7.78, "B2GP-PLYP-D3(BJ)": 7.39, "CCSD(T)": 7.5}, {"member": "Rh(CO)(NO)", "note": "ωB97M-V is 0.37 eV from CCSD(T) for this value, so the main value is unsure. In the reference determinant of CCSD(T), Rh(CO)(NO)⁺ at the neutral's structure is a mixture of spins (⟨S²⟩ is 1.00, against 0.75 for a pure doublet), which makes CCSD(T) less sure.", "ωB97M-V": 8.45, "PBE0-D3(BJ)": 8.59, "r²SCAN-D4": 8.69, "B2GP-PLYP-D3(BJ)": 9.04, "CCSD(T)": 8.82}, {"member": "Ir(CO)(NO)", "note": "The double hybrid lies 0.66 eV outside the other functionals' range for this value. Either side may be wrong, as where one determinant describes a species badly. In the reference determinant of B2GP-PLYP-D3(BJ), Ir(CO)(NO)⁺ at the neutral's structure is a mixture of spins (⟨S²⟩ is 1.10, against 0.75 for a pure doublet), which makes B2GP-PLYP-D3(BJ) less sure.", "ωB97M-V": 8.73, "PBE0-D3(BJ)": 8.91, "r²SCAN-D4": 8.98, "B2GP-PLYP-D3(BJ)": 9.65, "CCSD(T)": 9.08}], "agreement": {"margin": 0.05, "all methods": {"on_each_member's_sign": {"agree": 6, "disagree": 0}, "on_each_pair's_order": {"agree": 10, "disagree": 2, "too_close_to_tell": 3}}, "PBE0-D3(BJ) against ωB97M-V": {"on_each_member's_sign": {"agree": 6, "disagree": 0}, "on_each_pair's_order": {"agree": 14, "disagree": 0, "too_close_to_tell": 1}, "mean_difference": 0.135, "mean_absolute_difference_as_percent_of_the_mean_size": 1.7, "mean_absolute_difference_in_changes_between_members_as_percent_of_their_mean_size": 5.7}, "r²SCAN-D4 against ωB97M-V": {"on_each_member's_sign": {"agree": 6, "disagree": 0}, "on_each_pair's_order": {"agree": 14, "disagree": 0, "too_close_to_tell": 1}, "mean_difference": 0.223, "mean_absolute_difference_as_percent_of_the_mean_size": 2.9, "mean_absolute_difference_in_changes_between_members_as_percent_of_their_mean_size": 5.1}, "B2GP-PLYP-D3(BJ) against ωB97M-V": {"on_each_member's_sign": {"agree": 6, "disagree": 0}, "on_each_pair's_order": {"agree": 11, "disagree": 2, "too_close_to_tell": 2}, "mean_difference": 0.275, "mean_absolute_difference_as_percent_of_the_mean_size": 4.4, "mean_absolute_difference_in_changes_between_members_as_percent_of_their_mean_size": 68.5}, "CCSD(T) against ωB97M-V": {"on_each_member's_sign": {"agree": 6, "disagree": 0}, "on_each_pair's_order": {"agree": 10, "disagree": 2, "too_close_to_tell": 3}, "mean_difference": 0.18, "mean_absolute_difference_as_percent_of_the_mean_size": 2.7, "mean_absolute_difference_in_changes_between_members_as_percent_of_their_mean_size": 30.9}}}, {"quantity": "the adiabatic ionisation energy, in eV", "methods_and_checks": ["Single points in PySCF, in a triple-zeta basis with diffuse functions (quadruple zeta for CCSD(T)), on ωB97X-D3(BJ) structures, with a shared spin–orbit shift and, unless the value is vertical, zero-point energy. A member may never have been made. Each ion has the lowest form that any start reached. Other isomers weren't searched for, and may lie lower. The check that follows covers only the members that are marked as within it. On 23 measured adiabatic ionisation energies of transition metals' compounds (small oxides, carbonyls, Cp compounds and three monofluorides), ωB97M-V is off by a mean of 0.22 eV (2.9%), which passes the limit of 5% that was set beforehand, as do its trends."], "members": [{"member": "Mo(CO)(NO)", "note": "The quartet of Mo(CO)(NO) lies too close to its doublet to be sure of its spin. In the reference determinant of CCSD(T), Mo(CO)(NO) is a mixture of spins (⟨S²⟩ is 1.12, against 0.75 for a pure doublet), which makes CCSD(T) and B2GP-PLYP-D3(BJ) less sure. Its own record has more doubts.", "ωB97M-V": 6.89, "PBE0-D3(BJ)": 7.15, "r²SCAN-D4": 7.31, "B2GP-PLYP-D3(BJ)": 7.19, "CCSD(T)": 7.23}, {"member": "W(CO)(NO)", "note": "The methods disagree on the spin of W(CO)(NO)⁺: the singlet is lower in B2GP-PLYP-D3(BJ), by up to 0.35 eV. The relaxed W(CO)(NO)⁺ is taken as the triplet in every method. In the reference determinant of CCSD(T), W(CO)(NO) is a mixture of spins (⟨S²⟩ is 0.97, against 0.75 for a pure doublet), which makes CCSD(T) and B2GP-PLYP-D3(BJ) less sure. Its own record has more doubts.", "ωB97M-V": 7.2, "PBE0-D3(BJ)": 7.41, "r²SCAN-D4": 7.51, "B2GP-PLYP-D3(BJ)": 7.48, "CCSD(T)": 7.47}, {"member": "Fe(CO)(NO)", "note": "The methods disagree on the spin of Fe(CO)(NO)⁺: the quintet is lower in B2GP-PLYP-D3(BJ), by up to 0.29 eV. The relaxed Fe(CO)(NO)⁺ is taken as the triplet in every method. In ωB97M-V, Fe(CO)(NO) is a mixture of spins (⟨S²⟩ is 2.26, against 0.75 for a pure doublet), and no energy is corrected for that. Its own record has more doubts.", "ωB97M-V": 7.12, "PBE0-D3(BJ)": 7.27, "r²SCAN-D4": 7.57, "B2GP-PLYP-D3(BJ)": 7.09, "CCSD(T)": 7.2}, {"member": "Co(CO)(NO)", "note": "In ωB97M-V, Co(CO)(NO) is a mixture of spins (⟨S²⟩ is 1.46, against 0.00 for a pure singlet), and no energy is corrected for that. In ωB97M-V, Co(CO)(NO)⁺ is a mixture of spins (⟨S²⟩ is 1.59, against 0.75 for a pure doublet), and no energy is corrected for that.", "ωB97M-V": 7.19, "PBE0-D3(BJ)": 7.45, "r²SCAN-D4": 7.81, "B2GP-PLYP-D3(BJ)": 7.19, "CCSD(T)": 7.46}, {"member": "Rh(CO)(NO)", "note": "ωB97M-V is 0.58 eV from CCSD(T) for this value, so the main value is unsure. CCSD(T) is unsure, since its triples move it by 0.68 eV for this value. Its own record has more doubts.", "ωB97M-V": 8.1, "PBE0-D3(BJ)": 8.33, "r²SCAN-D4": 8.51, "B2GP-PLYP-D3(BJ)": 9.43, "CCSD(T)": 8.68}, {"member": "Ir(CO)(NO)", "note": "ωB97M-V is 0.43 eV from CCSD(T) for this value, so the main value is unsure. The double hybrid lies 0.72 eV outside the other functionals' range for this value. Either side may be wrong, as where one determinant describes a species badly. Its own record has more doubts.", "ωB97M-V": 8.38, "PBE0-D3(BJ)": 8.65, "r²SCAN-D4": 8.79, "B2GP-PLYP-D3(BJ)": 9.52, "CCSD(T)": 8.82}], "agreement": {"margin": 0.05, "all methods": {"on_each_member's_sign": {"agree": 6, "disagree": 0}, "on_each_pair's_order": {"agree": 11, "disagree": 3, "too_close_to_tell": 1}}, "PBE0-D3(BJ) against ωB97M-V": {"on_each_member's_sign": {"agree": 6, "disagree": 0}, "on_each_pair's_order": {"agree": 14, "disagree": 0, "too_close_to_tell": 1}, "mean_difference": 0.23, "mean_absolute_difference_as_percent_of_the_mean_size": 3.1, "mean_absolute_difference_in_changes_between_members_as_percent_of_their_mean_size": 7.5}, "r²SCAN-D4 against ωB97M-V": {"on_each_member's_sign": {"agree": 6, "disagree": 0}, "on_each_pair's_order": {"agree": 13, "disagree": 1, "too_close_to_tell": 1}, "mean_difference": 0.437, "mean_absolute_difference_as_percent_of_the_mean_size": 5.8, "mean_absolute_difference_in_changes_between_members_as_percent_of_their_mean_size": 16.2}, "B2GP-PLYP-D3(BJ) against ωB97M-V": {"on_each_member's_sign": {"agree": 6, "disagree": 0}, "on_each_pair's_order": {"agree": 12, "disagree": 1, "too_close_to_tell": 2}, "mean_difference": 0.503, "mean_absolute_difference_as_percent_of_the_mean_size": 6.9, "mean_absolute_difference_in_changes_between_members_as_percent_of_their_mean_size": 98.5}, "CCSD(T) against ωB97M-V": {"on_each_member's_sign": {"agree": 6, "disagree": 0}, "on_each_pair's_order": {"agree": 13, "disagree": 0, "too_close_to_tell": 2}, "mean_difference": 0.33, "mean_absolute_difference_as_percent_of_the_mean_size": 4.4, "mean_absolute_difference_in_changes_between_members_as_percent_of_their_mean_size": 29.6}}}, {"quantity": "the adiabatic electron affinity, in eV", "methods_and_checks": ["Single points in PySCF, in a triple-zeta basis with diffuse functions (quadruple zeta for CCSD(T)), on ωB97X-D3(BJ) structures, with a shared spin–orbit shift and, unless the value is vertical, zero-point energy. A member may never have been made. Each ion has the lowest form that any start reached. Other isomers weren't searched for, and may lie lower. The check that follows covers only the members that are marked as within it. On 36 measured adiabatic electron affinities of transition metals' compounds (mostly oxides and carbonyls, with only two halides), ωB97M-V is off by a mean of 0.20 eV (9.8%), which passes the limit of 12% that was set beforehand, as do its trends."], "members": [{"member": "Mo(CO)(NO)", "note": "The double hybrid lies 0.69 eV outside the other functionals' range for this value. Either side may be wrong, as where one determinant describes a species badly. The quartet of Mo(CO)(NO) lies too close to its doublet to be sure of its spin. Its own record has more doubts.", "ωB97M-V": 1.17, "PBE0-D3(BJ)": 1.21, "r²SCAN-D4": 1.26, "B2GP-PLYP-D3(BJ)": 1.95, "CCSD(T)": 1.47}, {"member": "W(CO)(NO)", "note": "In the reference determinant of CCSD(T), W(CO)(NO) is a mixture of spins (⟨S²⟩ is 0.97, against 0.75 for a pure doublet), which makes CCSD(T) and B2GP-PLYP-D3(BJ) less sure. In ωB97M-V, W(CO)(NO)⁻ is a mixture of spins (⟨S²⟩ is 0.30, against 0.00 for a pure singlet), and no energy is corrected for that.", "ωB97M-V": 1.79, "PBE0-D3(BJ)": 1.75, "r²SCAN-D4": 1.77, "B2GP-PLYP-D3(BJ)": 2.1, "CCSD(T)": 2.07}, {"member": "Fe(CO)(NO)", "note": "In ωB97M-V, Fe(CO)(NO) is a mixture of spins (⟨S²⟩ is 2.26, against 0.75 for a pure doublet), and no energy is corrected for that. In ωB97M-V, Fe(CO)(NO)⁻ is a mixture of spins (⟨S²⟩ is 2.52, against 0.00 for a pure singlet), and no energy is corrected for that.", "ωB97M-V": 1.23, "PBE0-D3(BJ)": 1.23, "r²SCAN-D4": 1.05, "B2GP-PLYP-D3(BJ)": 1.56, "CCSD(T)": 1.32}, {"member": "Co(CO)(NO)", "note": "In ωB97M-V, Co(CO)(NO) is a mixture of spins (⟨S²⟩ is 1.46, against 0.00 for a pure singlet), and no energy is corrected for that. In ωB97M-V, Co(CO)(NO)⁻ is a mixture of spins (⟨S²⟩ is 2.07, against 0.75 for a pure doublet), and no energy is corrected for that.", "ωB97M-V": 1.51, "PBE0-D3(BJ)": 1.53, "r²SCAN-D4": 1.54, "B2GP-PLYP-D3(BJ)": 1.33, "CCSD(T)": 1.54}, {"member": "Rh(CO)(NO)", "note": "The double hybrid lies 0.74 eV outside the other functionals' range for this value. Either side may be wrong, as where one determinant describes a species badly. In ωB97M-V, Rh(CO)(NO)⁻ is a mixture of spins (⟨S²⟩ is 0.96, against 0.75 for a pure doublet), and no energy is corrected for that.", "ωB97M-V": 1.16, "PBE0-D3(BJ)": 1.23, "r²SCAN-D4": 1.29, "B2GP-PLYP-D3(BJ)": 0.42, "CCSD(T)": 0.96}, {"member": "Ir(CO)(NO)", "note": "The double hybrid lies 0.78 eV outside the other functionals' range for this value. Either side may be wrong, as where one determinant describes a species badly. In ωB97M-V, Ir(CO)(NO)⁻ is a mixture of spins (⟨S²⟩ is 0.90, against 0.75 for a pure doublet), and no energy is corrected for that.", "ωB97M-V": 1.53, "PBE0-D3(BJ)": 1.58, "r²SCAN-D4": 1.64, "B2GP-PLYP-D3(BJ)": 0.76, "CCSD(T)": 1.38}], "agreement": {"margin": 0.05, "all methods": {"on_each_member's_sign": {"agree": 6, "disagree": 0}, "on_each_pair's_order": {"agree": 7, "disagree": 7, "too_close_to_tell": 1}}, "PBE0-D3(BJ) against ωB97M-V": {"on_each_member's_sign": {"agree": 6, "disagree": 0}, "on_each_pair's_order": {"agree": 11, "disagree": 0, "too_close_to_tell": 4}, "mean_difference": 0.0233, "mean_absolute_difference_as_percent_of_the_mean_size": 2.6, "mean_absolute_difference_in_changes_between_members_as_percent_of_their_mean_size": 16.0}, "r²SCAN-D4 against ωB97M-V": {"on_each_member's_sign": {"agree": 6, "disagree": 0}, "on_each_pair's_order": {"agree": 11, "disagree": 2, "too_close_to_tell": 2}, "mean_difference": 0.0267, "mean_absolute_difference_as_percent_of_the_mean_size": 6.7, "mean_absolute_difference_in_changes_between_members_as_percent_of_their_mean_size": 44.3}, "B2GP-PLYP-D3(BJ) against ωB97M-V": {"on_each_member's_sign": {"agree": 6, "disagree": 0}, "on_each_pair's_order": {"agree": 8, "disagree": 5, "too_close_to_tell": 2}, "mean_difference": -0.045, "mean_absolute_difference_as_percent_of_the_mean_size": 37.1, "mean_absolute_difference_in_changes_between_members_as_percent_of_their_mean_size": 253.9}, "CCSD(T) against ωB97M-V": {"on_each_member's_sign": {"agree": 6, "disagree": 0}, "on_each_pair's_order": {"agree": 11, "disagree": 2, "too_close_to_tell": 2}, "mean_difference": 0.0583, "mean_absolute_difference_as_percent_of_the_mean_size": 12.5, "mean_absolute_difference_in_changes_between_members_as_percent_of_their_mean_size": 85.4}}}, {"quantity": "the peak of the total cross section for ionisation by electrons, in Å²", "methods_and_checks": ["The binary-encounter-Bethe (BEB) model, on PySCF's Hartree–Fock orbitals with its threshold moved to DFT's ionisation energy, or on G₀W₀'s levels from ωB97X-D3(BJ). Both have core potentials beyond Ne. On 1 measured peak cross section of a transition metal's compound, BEB on Hartree–Fock's levels is off by 0.30 Å² (2.0%), but that is too few to judge."], "members": [{"member": "Mo(CO)(NO)", "note": "The quartet of Mo(CO)(NO) lies too close to its doublet to be sure of its spin. In the reference determinant of CCSD(T), Mo(CO)(NO) is a mixture of spins (⟨S²⟩ is 1.12, against 0.75 for a pure doublet), which makes CCSD(T) and B2GP-PLYP-D3(BJ) less sure.", "BEB on Hartree–Fock's levels": 10.8, "BEB on G₀W₀'s levels": 13.7}, {"member": "W(CO)(NO)", "note": "In the reference determinant of CCSD(T), W(CO)(NO) is a mixture of spins (⟨S²⟩ is 0.97, against 0.75 for a pure doublet), which makes CCSD(T) and B2GP-PLYP-D3(BJ) less sure.", "BEB on Hartree–Fock's levels": 10.9, "BEB on G₀W₀'s levels": 13.6}, {"member": "Fe(CO)(NO)", "note": "In ωB97M-V, Fe(CO)(NO) is a mixture of spins (⟨S²⟩ is 2.26, against 0.75 for a pure doublet), and no energy is corrected for that.", "BEB on Hartree–Fock's levels": 8.51, "BEB on G₀W₀'s levels": 10.7}, {"member": "Co(CO)(NO)", "note": "Hartree–Fock settled in another electronic state than DFT's, so the sum on its levels is rougher than usual. In ωB97M-V, Co(CO)(NO) is a mixture of spins (⟨S²⟩ is 1.46, against 0.00 for a pure singlet), and no energy is corrected for that.", "BEB on Hartree–Fock's levels": 8.42, "BEB on G₀W₀'s levels": 10.6}, {"member": "Rh(CO)(NO)", "BEB on Hartree–Fock's levels": 11.1, "BEB on G₀W₀'s levels": 13.0}, {"member": "Ir(CO)(NO)", "BEB on Hartree–Fock's levels": 11.4, "BEB on G₀W₀'s levels": 13.2}], "agreement": {"BEB on G₀W₀'s levels against BEB on Hartree–Fock's levels": {"on_each_member's_sign": {"agree": 6, "disagree": 0}, "on_each_pair's_order": {"agree": 10, "disagree": 5}, "mean_difference": 2.28, "mean_absolute_difference_as_percent_of_the_mean_size": 22.4, "mean_absolute_difference_in_changes_between_members_as_percent_of_their_mean_size": 34.7}}}, {"quantity": "the mean static electronic polarisability, in Å³", "methods_and_checks": ["ωB97M-V without its VV10 term, in PySCF, with all electrons in x2c-TZVPPall and diffuse functions. The polarisability is the electronic part alone, from the dipole in small static fields. The check that follows covers only the members that are marked as within it. On 16 measured polarisabilities (of hydrides, halides, three metallocenes and OsO4), ωB97M-V is off by a mean of 0.31 Å³ (3.6%), which passes the limit of 6% that was set beforehand, as do its trends."], "members": [{"member": "Mo(CO)(NO)", "note": "The quartet of Mo(CO)(NO) lies too close to its doublet to be sure of its spin. In the reference determinant of CCSD(T), Mo(CO)(NO) is a mixture of spins (⟨S²⟩ is 1.12, against 0.75 for a pure doublet), which makes CCSD(T) and B2GP-PLYP-D3(BJ) less sure.", "ωB97M-V": 12.9}, {"member": "W(CO)(NO)", "note": "In the reference determinant of CCSD(T), W(CO)(NO) is a mixture of spins (⟨S²⟩ is 0.97, against 0.75 for a pure doublet), which makes CCSD(T) and B2GP-PLYP-D3(BJ) less sure.", "ωB97M-V": 14.2}, {"member": "Fe(CO)(NO)", "note": "In ωB97M-V, Fe(CO)(NO) is a mixture of spins (⟨S²⟩ is 2.26, against 0.75 for a pure doublet), and no energy is corrected for that.", "ωB97M-V": 10.3}, {"member": "Co(CO)(NO)", "note": "In ωB97M-V, Co(CO)(NO) is a mixture of spins (⟨S²⟩ is 1.46, against 0.00 for a pure singlet), and no energy is corrected for that.", "ωB97M-V": 9.84}, {"member": "Rh(CO)(NO)", "ωB97M-V": 10.0}, {"member": "Ir(CO)(NO)", "ωB97M-V": 10.8}]}]}